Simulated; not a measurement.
{"fragment": "Al(C2H5)3", "formula": "AlC6H15", "face": "θ-CuAl₂(001)", "about": "Part of a network of reactions for the thermal atomic layer deposition of CuAl2 on itself. The slab was cut from the crystal at rev-vdW-DF2's lattice (a = 6.044, c = 4.870 Å), and is 7.1 Å thick, with its lowest 55% of atoms held and Al outermost. In rev-vdW-DF2 it had the lowest surface energy of 29 endings of 9 low-index faces that aren't polar, each in its smallest cell, at chemical potentials midway between those of the film's equilibria with its two neighbouring solids. In rev-vdW-DF2's tests of this slab with Cl, CO and an adatom, a finer k-mesh than the energies' moved an energy of adsorption by up to 0.07 eV (5.8%), a wider cell (where the site was the same) by 0.02 eV (1.8%), and more held layers by 0.10 eV (8.0%), where the percentages are of those energies' mean size. The film is taken to be this form of the crystal, though it may grow in another, or be amorphous.", "method": "Plane-wave PAW DFT. rev-vdW-DF2 made the structures and vibrations, from starts that learned potentials proposed, and r²SCAN+rVV10, optB88-vdW and RPBE are single points on those structures. optB88-vdW is close kin to rev-vdW-DF2, so their agreement shows little, and RPBE has no dispersion, so it binds large fragments too weakly. A star marks what is adsorbed. Each fragment is alone in its cell on a clean face, where a film that grows is crowded and rough. Energies are electronic, with no zero-point energy unless they say so. The slab is Al64Cu24, with its lowest 48 atoms held, in a cell of 1.46 nm² by 25 Å, with a dipole correction. Its k-mesh is 3×3 for structures and 3×3 for energies, which are extrapolated from a Gaussian smearing of 0.2 eV. Each energy had a search for lower electronic states. rev-vdW-DF2's also tested for a magnet, and the other methods have spin only where it found one. Free molecules and solids were relaxed in rev-vdW-DF2 too, in cells and meshes of their own, and each method has one cutoff for them and the slab. Atoms count as bonded within 1.22 times the sum of their covalent radii plus 0.1 Å, and hollows of different stacking aren't told apart. Wavenumbers are with the slab held still, so by the reduced mass the stretch of a bond to one of its atoms is too low, by up to about half where that atom is much the lighter.", "search": "The learned potential PET-MAD relaxed 112 starts, which were made by bringing the free molecule down onto the face, and as that could put its centre on the slab, 72 more that were docked. It then tried 96 changes to the lowest. Another learned potential relaxed 144 more starts. DFT relaxed 5 of the proposed structures.", "known_errors": ["Against 9 binding energies of H, O and small molecules on Ru, Rh and Ir, derived from measurements, the mean absolute error was 0.33 eV (29% of the mean size) in rev-vdW-DF2, 0.49 (43%) in r²SCAN+rVV10, 0.33 (29%) in optB88-vdW and 0.29 (25%) in RPBE. In rev-vdW-DF2, all of them were too strong. RPBE's error is mostly that of NH₃ and two alkanes, which it binds too weakly or not at all. In rev-vdW-DF2, 7 differences between them of over 0.2 eV (0.61 on average) were 25% off, and 100% had the right sign. So rev-vdW-DF2 missed our pass mark (0.2 eV and 25%, with differences under 50% off and 85% right in sign). Trends between faces are barely tested. No measured case had a halogen, a precursor or a large ligand, or was on Mo or a compound.", "In all 26 whole reactions that were checked against tabulated enthalpies (of metal halides, carbonyls and RuO₄), all four methods put the way from the gaseous precursor to the film too far uphill, by a mean 1.6 to 1.9 eV a molecule (47% to 57% of the mean size). Their spread doesn't show this error, and how it's shared among the steps is unknown.", "A random 75 early fragments were searched again, about three times as hard and from another seed. In rev-vdW-DF2 that found a state over 0.1 eV lower (3% of a mean formation energy) in 6 of them, by at most 0.8 eV. The larger ones among them had had about 50 to 65 starts on PET-MAD, where later ones have 112."], "first_starts_that_became_something_else_on_PET-MAD": {"Al(C2H5)2* + C2H5*": 1}, "adsorption_energy_eV": {"reaction": "Al(C2H5)3(g) → Al(C2H5)3*", "rev-vdW-DF2": -1.23, "r²SCAN+rVV10": -1.34, "optB88-vdW": -1.29, "RPBE": -0.02, "range": "1.32 eV, 136% of their mean size (0.11 eV without RPBE)", "signs": "too near zero to tell"}, "formation_energy_eV": {"reaction": "Al(solid) + 6 CH4(g) → Al(C2H5)3* + 4.5 H2(g)", "rev-vdW-DF2": 3.18, "r²SCAN+rVV10": 3.54, "optB88-vdW": 2.91, "RPBE": 4.94, "range": "2.03 eV, 56% of their mean size (0.63 eV without RPBE)", "signs": "agree"}, "desorption": {"about": "Whole, by detailed balance with an ideal gas, assuming that every collision sticks with no barrier, on 15 sites a nm². It may react sooner. The adsorbate's atoms vibrate harmonically on a rigid slab, with imaginary modes and those under 50 cm⁻¹ raised to that, which understates the entropy of what is loosely bound.", "°C": [200, 300, 400], "rev-vdW-DF2_zero_point_change_on_adsorbing_eV": -0.01, "free_energy_of_adsorption_at_10_Pa_eV": {"rev-vdW-DF2": [0.15, 0.43, 0.71], "r²SCAN+rVV10": [0.04, 0.32, 0.6], "optB88-vdW": [0.09, 0.37, 0.65]}, "log10_rate_constant_per_s": {"rev-vdW-DF2": [5.5, 7.7, 9.1], "r²SCAN+rVV10": [4.3, 6.7, 8.3], "optB88-vdW": [4.8, 7.1, 8.6], "range": [1.2, 1.0, 0.8]}, "unbound_at_this_structure_or_too_weakly_bound_for_a_rate_in": ["RPBE"]}, "in_rev-vdW-DF2": {"bonded": "Al to 2 Al; C to 1 Al", "bonds_to_the_slab_Å": {"Al1–Al(s)": [2.72, 2.72], "C2–Al(s)": [2.25]}, "own_bonds_Å": {"Al1–C2": 2.16, "C2–C5": 1.54, "Al1–C9": 2.0, "C9–C12": 1.53, "Al1–C16": 2.0, "C16–C19": 1.53}, "bader_charge_e": -0.32, "bader_charges_e": {"Al1": 2.06, "C2": -0.86, "C5": 0.02, "C9": -0.63, "C12": 0.03, "C16": -0.64, "C19": 0.03}, "work_function_eV": {"clean": 4.06, "with_it": 3.95}, "largest_move_of_a_slab_atom_Å": 0.38, "wavenumbers_cm-1": "40 54 66 76 82 88 96 106 108 128 139 173 186 211 214 255 266 305 391 457 505 528 602 614 873 879 902 927 935 948 980 987 994 1159 1163 1171 1183 1205 1212 1349 1355 1359 1367 1381 1387 1431 1436 1437 1440 1442 1451 2806 2852 2873 2884 2885 2900 2903 2908 2918 2947 2950 2968 2977 2984 3014", "poses_and_their_eV_above_it_on_the_structures_mesh": [["Al to 2 Al; C to 1 Al", 0.0], ["Al to 3 Al; C to 1 Al", 0.02], ["Al to 4 Al and 1 Cu; C to 1 Al (×2)", 0.14]], "structure_Å": "Al1 0.00 0.00 2.43; C2 -1.54 1.52 2.51; H3 -0.87 1.87 3.32; H4 -1.72 2.49 2.00; C5 -2.87 1.02 3.09; H6 -3.47 1.85 3.49; H7 -2.71 0.30 3.91; H8 -3.49 0.51 2.33; C9 -0.80 -1.60 3.33; H10 -1.04 -1.26 4.36; H11 -1.78 -1.85 2.87; C12 0.08 -2.85 3.40; H13 1.04 -2.65 3.91; H14 0.33 -3.22 2.39; H15 -0.41 -3.68 3.93; C16 1.60 0.86 3.27; H17 1.83 1.82 2.76; H18 1.25 1.17 4.28; C19 2.87 0.02 3.40; H20 3.69 0.57 3.90; H21 3.25 -0.29 2.42; H22 2.70 -0.89 3.98; Al(s) 0.74 -0.73 -0.08; Al(s) -1.21 1.19 0.30"}, "run_times": ["a search for a fragment's poses with the learned potential PET-MAD (110 atoms): 2,764 s on 16 vCPUs (AMD EPYC).", "relaxations with a learned potential, and not DFT (110 atoms): 46 s on one shared H100.", "rev-vdW-DF2 relaxation of a slab, 6 runs (88 to 110 atoms): 45 to 571 s each on 16 vCPUs (AMD EPYC).", "rev-vdW-DF2 single point on a slab, with a search for lower electronic states, 3 runs (88 to 110 atoms): 29 to 402 s each on 16 vCPUs (AMD EPYC).", "r²SCAN+rVV10 single point on a slab, with a search for lower electronic states, 2 runs (88 to 110 atoms): 112 to 244 s each on 16 vCPUs (AMD EPYC).", "optB88-vdW single point on a slab, with a search for lower electronic states, 2 runs (88 to 110 atoms): 32 to 93 s each on 16 vCPUs (AMD EPYC).", "RPBE single point on a slab, with a search for lower electronic states, 2 runs (88 to 110 atoms): 34 to 52 s each on 16 vCPUs (AMD EPYC).", "rev-vdW-DF2 force constants of an adsorbate by finite differences in the DFT code, 4 runs (110 atoms): 804 to 1,605 s each on 16 vCPUs (AMD EPYC)."]}